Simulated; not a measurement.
{"formula": "LaNiAl4Ge2", "space_group": "R-3m", "property": "electric field gradients and quadrupole couplings", "method": {"name": "r²SCAN", "program": "our DFT code", "known_error": "In our tests on 74 crystals, 83 quadrupole couplings of various elements lay typically 10% from the measured ones, and within 25% four times in five, though small ones can be far off."}, "notes": ["The gradients are for atoms at rest. Vzz is the tensor's principal value of largest size. A coupling is the size of eQVzz/h, for the isotope's tabulated quadrupole moment Q (Stone, IAEA, INDC(NDS)-0833, 2021). A site's number counts its element's sites in the structure's order.", "The gradient at Ni is less sure than the known error says. In our repeats of gradients over 0.3 × 10²¹ V/m² that passed our other checks, our DFT code's and VASP's sizes differed by over a quarter at 17 of 48 sites of Ni and 12 of 44 of Ir, against 4% of all others."], "caution": "Some of these results are doubtful; see the notes after them.", "values": {"sites": {"La": {"Vzz_1e21_V_per_m2": 1.11, "asymmetry": 0.0, "isotope": "139La", "quadrupole_coupling_size_MHz": 5.52, "highest_NQR_line_MHz": 1.18}, "Ni": {"Vzz_1e21_V_per_m2": -1.43, "asymmetry": 0.0, "isotope": "61Ni", "quadrupole_coupling_size_MHz": 5.61, "highest_NQR_line_MHz": 2.8}, "Al1": {"Vzz_1e21_V_per_m2": 2.51, "asymmetry": 0.0, "Vzz_axis": "along c (towards a neighbouring Ge)", "isotope": "27Al", "quadrupole_coupling_size_MHz": 8.89, "highest_NQR_line_MHz": 2.67}, "Al2": {"Vzz_1e21_V_per_m2": -2.27, "asymmetry": 0.0, "Vzz_axis": "along c (towards a neighbouring Ni)", "isotope": "27Al", "quadrupole_coupling_size_MHz": 8.06, "highest_NQR_line_MHz": 2.42}, "Ge": {"Vzz_1e21_V_per_m2": -1.01, "asymmetry": 0.0, "isotope": "73Ge", "quadrupole_coupling_size_MHz": 4.8, "highest_NQR_line_MHz": 0.8}}}, "structure": {"cell": {"a": 4.123, "c": 31.772}, "sites": [["La", "3a", 0, 0, 0], ["Ni", "3b", 0, 0, 0.5], ["Al", "6c", 0, 0, 0.1879], ["Al", "6c", 0, 0, 0.425], ["Ge", "6c", 0, 0, 0.2724]], "relaxed_in": "r²SCAN", "starting_structure": "a guess, made by putting other elements into another crystal's structure, and relaxing or resizing it with learned potentials"}, "ground_state": {"method": "r²SCAN", "program": "our DFT code", "energy_above_hull_meV_per_atom": 0, "magnetic_order": "none"}, "notes_on_the_results": {"notes": ["By Löwdin's projections, Al1's p orbital along the axis of Vzz holds 0.60 electrons, and the two across it 0.77 each on average; Al2's p orbital along the axis of Vzz holds 0.79 electrons, and the two across it 0.60 each on average. These counts move charge from anions to cations, so they compare only between sites with like neighbours, and to about 0.03 electron. In our tests an imbalance of under 0.2 electron followed the gradient poorly.", "At La, Ni and Ge, a coarser mesh of k-points may change the gradient by up to a quarter, or by 0.04 × 10²¹ V/m² where it is small."]}, "run_times": {"this_property": ["Our DFT code, r²SCAN single point with electric field gradients (8 atoms, 2,646 k-points): 12 s on 16 vCPUs (AMD EPYC).", "Our DFT code, r²SCAN single point with electric field gradients (8 atoms, 1,250 k-points): 28 s on 4 vCPUs (AMD EPYC).", "Our DFT code, r²SCAN single point (8 atoms, 722 k-points): 19 s on 4 vCPUs (AMD EPYC).", "Together these used 6.3 vCPU-minutes."]}}